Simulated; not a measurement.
{"formula": "SnTaS4", "space_group": "C2/m", "property": "orbital make-up of the electronic states", "method": {"name": "r²SCAN+rVV10, with Löwdin's projections of the states", "program": "our DFT code", "known_error": "In our tests on 61 crystals, our DFT code and VASP agreed within 0.05 eV on a centre and 1 point on a share nine times in ten, but another choice of orbitals often changes a share by 10 to 60% of itself, and typically moves a centre by 0.1 eV, or by 0.3 for an early metal's d and 0.7 for a metal's p."}, "notes": ["Our DFT code projects the states on free atoms' orbitals, made orthogonal by Löwdin's method, and our own script averages over energy, so counts and shares are approximate.", "A shell's centre is the mean energy of the middle 80% of its filled states, over all its element's atoms, and its marks are the means around their 10% and 90% points. Its count includes its share of the bonds, so a formally empty shell has one too.", "Energies are from the Fermi level, and states are counted down to −17 eV. A shell may have gaps between its marks, so its centre is a mean and needn't be a level. Weight in a distant band can pull a mark far out, and the centre too.", "Densities of states are of both spins, and are converged to about 5%, except beside narrow peaks and in dips. Those at the Fermi level are averaged over about 0.1 eV, so beside a steep edge they take in its tail.", "The rest of the states lies in shells that aren't named, such as most elements' outer s, or in no orbital, as between the atoms. Most metals' empty p shells aren't projected on, so their neighbours' counts and shares take in part of that weight.", "These states are calculated without spin–orbit coupling, which would split Sn 5p and Ta 5d."], "values": {"filled_shells": {"Sn 5s": {"electrons_per_atom": 1.4, "centre_eV": -7.56, "lower_mark_eV": -14.4, "upper_mark_eV": -0.9}, "Sn 5p": {"electrons_per_atom": 1.9, "centre_eV": null, "lower_mark_eV": null, "upper_mark_eV": -2.9}, "Ta 5d": {"electrons_per_atom": 3.5, "centre_eV": null, "lower_mark_eV": null, "upper_mark_eV": -0.9}, "S 3p": {"electrons_per_atom": 4.5, "centre_eV": -3.48, "lower_mark_eV": -5.9, "upper_mark_eV": -1.7}}, "states_at_the_fermi_level_per_eV_per_atom": 0.44, "mean_states_per_eV_per_atom_in_ranges_from_the_fermi_level": {"−1.5 to 0 eV": 0.21, "−0.3 to 0 eV": 0.29, "0 to 0.3 eV": 0.43, "0 to 1.5 eV": 0.4}, "shares_at_the_fermi_level_percent": {"Ta 5d": 52, "S 3p": 26, "Sn 5s": 15, "Sn 5p": 1, "the rest": 5}, "states_at_the_fermi_level_per_eV_per_atom_of_its_element": {"Sn 5s": 0.39, "Sn 5p": 0.035, "Ta 5d": 1.37, "S 3p": 0.17}}, "structure": {"cell": {"a": 13.162, "b": 3.541, "c": 6.467, "beta": 118.77}, "sites": [["Sn", "2a", 0, 0, 0], ["Ta", "2d", 0, 0.5, 0.5], ["S", "4i", 0.1228, 0, 0.7772], ["S", "4i", 0.3769, 0, 0.688]], "relaxed_in": "r²SCAN+rVV10", "starting_structure": "a calculated one from the Open Quantum Materials Database"}, "ground_state": {"method": "r²SCAN+rVV10", "program": "our DFT code", "energy_above_hull_meV_per_atom": 57, "magnetic_order": "none"}, "notes_on_the_results": {"notes": ["Part of Sn 5p lies far down, among the s bands, which pull its lower mark down to −13.8 eV, and can pull its centre too, which comes out at −7.07 eV, so neither is given as a value.", "Part of Ta 5d lies far down, among the s bands, which pull its lower mark down to −10.9 eV, and can pull its centre too, which comes out at −4.29 eV, so neither is given as a value.", "Within 1.5 eV of the Fermi level the density of states, per eV and atom and averaged over about 0.1 eV, is highest (0.60) at the upper end of that range. Within 1.5 eV of the Fermi level it is lowest (0.075) at −0.80 eV."]}, "run_times": {"this_property": ["Our DFT code, r²SCAN+rVV10 single point with density of states (6 atoms, 726 k-points, 4,332-point k-mesh for the density of states): 84 s on 16 vCPUs (Intel Xeon)."]}}